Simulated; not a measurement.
{"formula": "GeAsSe", "space_group": "C2/m", "property": "relaxed structure and formation energy", "method": {"name": "r²SCAN+rVV10", "program": "dft", "known_error": "On layered crystals in our tests, it missed measured formation enthalpies by 0.08 eV per atom and volumes by 1.9% on average. Its competing phases and elements may have used any of our builds. Put on one zero, their energies agreed within 0.13 meV per atom in nine of ten, but about one magnetic run in fifty ended in another state."}, "notes": ["A learned potential took the relaxation's first steps, and DFT finished it. No distortion of lower symmetry was looked for, except any that an order of spins or orbitals brings, so the crystal may be unstable against one.", "The hull is built from a list of measured and predicted phases of these elements, in the same method. Most of those were relaxed by a learned potential and then loosely by DFT, which in a few left the potential's cell as it was.", "The formation energy is relative to diamond Ge, grey As and trigonal Se."], "caution": "Some of these results are doubtful; see the notes after them.", "values": {"formation_energy_eV_per_atom": -0.144, "energy_above_hull_meV_per_atom": 59, "cohesive_energy_eV_per_atom": 3.42, "band_gap_eV": 0.65, "gap_is_direct": false, "least_direct_gap_eV": 0.73, "density_g_per_cm3": 5.04, "volume_Å3_per_atom": 24.89, "magnetic_order": "none", "dimensions_of_bonding": 2, "is_polar": false, "nearest_neighbours_Å": {"Ge–Se": 2.38, "As–As": 2.48}, "neighbours": {"Ge": "2 Se at 2.38 and 2.39 Å and 2 As at 2.48 Å [GeSe₂As₂ tetrahedron, angles 98 to 115°]", "As": "1 As at 2.48 Å and 2 Ge at 2.48 Å", "Se": "2 Ge at 2.38 and 2.39 Å (82° apart)"}, "shortest_distances_of_other_pairs_Å": {"Ge–Ge": 3.13}, "lowest_mixture_of_other_formulas": [{"formula": "GeAs2", "space_group": "Pbam", "share_of_atoms": 0.5, "formation_energy_eV_per_atom": -0.059, "structure_is_from": "the Materials Project"}, {"formula": "GeSe2", "space_group": "I-42d", "share_of_atoms": 0.5, "formation_energy_eV_per_atom": -0.301, "structure_is_from": "the Materials Project"}], "energy_above_that_mixture_meV_per_atom": 36}, "measured": ["Measured on GeAsSe (orthorhombic): density 5.03 g/cm³ (calculated from X-ray cell).", "Measured on GeAsSe (Pnna): density 5.03 g/cm³ (X-ray density, X-ray diffraction).", "Measured on GeAsSe (Pnna): volume 24.94 Å³/atom (diffraction)."], "structure": {"cell": {"a": 11.511, "b": 3.84, "c": 6.773, "beta": 93.78}, "sites": [["Ge", "4i", 0.0514, 0, 0.2916], ["As", "4i", 0.4003, 0, 0.9192], ["Se", "4i", 0.1454, 0, 0.6151]], "relaxed_in": "r²SCAN+rVV10", "before_relaxation": {"source": "a calculated one from the Alexandria database", "space_group": "C2/m", "cell": {"a": 12.041, "b": 3.917, "c": 6.924, "beta": 94.67}, "sites": [["Ge", "4i", 0.0457, 0, 0.2935], ["As", "4i", 0.4052, 0, 0.9124], ["Se", "4i", 0.1433, 0, 0.6118]]}}, "notes_on_the_results": {"notes": ["With a gap as narrow as this crystal's, r²SCAN+rVV10 can put the wrong valley lowest, as it does in Ge.", "Through its 2 As and 2 Se, Ge shares an edge with 1 Ge, and corners with 2 Ge (Ge–As–Ge 102°).", "The strongest bonds, judged by their lengths, form layers, and the shortest contact between those is As–Se at 3.47 Å.", "The crystal lies 59 meV per atom above another structure of this formula, a measured one (COD 1524563) in space group Pnna. That structure has a formation energy of −0.203 eV per atom and 25.7 Å³ per atom, and is listed with 24 atoms in its primitive cell. On its own mesh of k-points, that structure's gap is 1.9 eV in r²SCAN+rVV10.", "No moments survive from a start with parallel spins.", "The band gap is indirect, from a point near k = (0.83, 0, 0.39) to a point near k = (0.57, 0.48, 0.47). The least direct gap lies at a point near k = (0.62, 0, 0.21). Here k is in the reciprocal axes of the conventional cell.", "At its size, the gap in r²SCAN+rVV10 is typically 20 to 40% too narrow, by our tests, and can be under half the real one."]}, "run_times": {"relaxation_and_ground_state": ["The learned potential PET-MAD, first guess at the structure, which DFT may not use (6 atoms): 11 s on 4 vCPUs (AMD EPYC).", "r²SCAN+rVV10 single point (6 atoms, 60 k-points, spin-polarised): 8 s on 4 vCPUs (AMD EPYC).", "r²SCAN+rVV10 relaxation, 2 runs (6 atoms): 11 s (120 k-points, 10 steps) and 16 s (288 k-points, 6 steps) on 16 vCPUs (AMD EPYC).", "r²SCAN+rVV10 single point with band energies (6 atoms, 162 k-points, bands at 236 k-points): 9 s on 16 vCPUs (AMD EPYC).", "r²SCAN+rVV10 single point with band energies, 2 runs (6 atoms, 162 k-points): 12 s (bands at 51 k-points) and 12 s (bands at 15 k-points) on 4 vCPUs (AMD EPYC).", "Together these used 12 vCPU-minutes."]}}